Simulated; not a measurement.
{"formula": "CsCrUO6", "space_group": "P2_1/c", "property": "Bader charges", "method": {"name": "r²SCAN+U (U = 1 eV on Cr and 1 eV on uranium), with Bader's analysis of the density", "program": "our DFT code", "known_error": "In our tests on over 100 crystals, our DFT code's and VASP's mean charges of an element differed by 0.01 e in the median, and by about 0.3 e at most, in perchlorates, where our DFT code's match a calculation with all the electrons."}, "notes": ["Sites are numbered by element in the order of the structure's list, and are given only where an element's atoms differ by 0.05 e or more.", "A Bader charge is not an oxidation state: in a salt it's usually smaller, and in an alloy it also counts how the atoms share the space.", "Our own script averages the atoms' charges, and gives any maximum of the density on a bond between two like atoms of a non-metal or metalloid to those atoms.", "The values leave out spin–orbit coupling.", "The remaining notes are on the crystal's structure and ground state.", "In our tests on oxides, the gap in r²SCAN with a U missed measured ones by 0.5 eV on average, and was about as often too wide as too narrow.", "With spin–orbit coupling a gap in r²SCAN+U is usually too narrow, so it needn't be nearer the real one than the gap without.", "r²SCAN+U can choose the wrong magnetic order, or give one to a crystal that really has none."], "caution": "The crystal's structure or ground state is in some doubt; see the notes after the results.", "values": {"mean_charges_e": {"Cs": 0.92, "Cr": 2.13, "U": 3.08, "O": -1.02}, "charges_of_unlike_sites_e": {"O1": -0.8, "O2": -0.98, "O3": -0.98, "O4": -1.13, "O5": -1.1, "O6": -1.14}, "mean_basin_volumes_Å3": {"Cs": 36.4, "Cr": 7.1, "U": 14.2, "O": 16.2}}, "structure": {"cell": {"a": 7.405, "b": 8.36, "c": 10.562, "beta": 106.36}, "sites": [["Cs", "4e", 0.0398, 0.2357, 0.3672], ["Cr", "4e", 0.3941, 0.6431, 0.9431], ["U", "4e", 0.4883, 0.0177, 0.1777], ["O", "4e", 0.1758, 0.6329, 0.9277], ["O", "4e", 0.2376, 0.0555, 0.1206], ["O", "4e", 0.2623, 0.0213, 0.7602], ["O", "4e", 0.4293, 0.7105, 0.7878], ["O", "4e", 0.4651, 0.0594, 0.3956], ["O", "4e", 0.4749, 0.6592, 0.5068]], "relaxed_in": "r²SCAN+U (U = 1 eV on Cr and 1 eV on uranium)", "starting_structure": "a measured one from the Crystallography Open Database"}, "ground_state": {"method": "r²SCAN+U", "program": "our DFT code", "energy_above_hull_meV_per_atom": 0, "magnetic_order": "antiferromagnetic"}, "notes_on_the_results": {"notes": ["The remaining notes are on the crystal's structure and ground state.", "The ground state's band edges weren't searched for again with spin–orbit coupling, so its gap with that may be too wide."]}, "run_times": {"this_property": ["Our DFT code, r²SCAN+U single point with Bader charges (36 atoms, 60 k-points, spin-polarised): 2.5 min on 16 vCPUs (AMD EPYC)."]}}